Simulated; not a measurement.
{"formula": "Mg5MnSe6", "space_group": "C2/m", "property": "magnetic ground state among collinear orders", "method": {"name": "r²SCAN", "program": "dft", "known_error": "On insulators without a U in our tests, it told rightly whether a magnet has a net moment or is an antiferromagnet in 124 of 135, missed measured ordered moments by 0.4 μB on average, and gave an order to 9 of 22 that really have none. Its competing phases and elements may have used one too. Put on one zero, their energies agreed within 0.13 meV per atom in nine of ten, but about one magnetic run in fifty ended in another state."}, "notes": ["The moments are spins alone, and a site's is that within a sphere whose radius is about 0.4 of its atom's shortest bond."], "caution": "Some of these results are doubtful; see the notes after them.", "structure": {"cell": {"a": 6.698, "b": 11.601, "c": 6.698, "beta": 109.46}, "sites": [["Mg", "2a", 0, 0, 0], ["Mg", "4g", 0, 0.3337, 0], ["Mg", "4h", 0, 0.1668, 0.5], ["Mn", "2d", 0, 0.5, 0.5], ["Se", "4i", 0.2504, 0, 0.7493], ["Se", "8j", 0.2495, 0.3336, 0.7495]], "relaxed_in": "r²SCAN", "starting_structure": "a calculated one from the Alexandria database"}, "values": {"magnetic_order": "antiferromagnetic", "kind_of_order_is_decided_in_this_method": true, "net_moment_μB_per_formula_unit": 0.0, "site_moments_μB": {"Mn": [4.45, -4.45]}, "list_of_orders": [{"order": "the ground state's order (spins opposed in half of the Mn–Mn pairs at 6.70 Å)", "energy_meV_per_magnetic_atom": -6.9}, {"order": "spins opposed in 3/4 of the Mn–Mn pairs at 6.70 Å", "energy_meV_per_magnetic_atom": -6.5}, {"order": "spins opposed in 1/4 of the Mn–Mn pairs at 6.70 Å", "energy_meV_per_magnetic_atom": -5.5}, {"order": "parallel spins", "energy_meV_per_magnetic_atom": 0}]}, "ground_state": {"method": "r²SCAN", "program": "dft", "energy_above_hull_meV_per_atom": 20}, "notes_on_the_results": {"notes": ["By their coarse meshes of k-points, the list's energies can be several meV off.", "Spins are opposed in half of the Mn–Mn pairs at 6.70 Å and in all at 7.73 Å. The spins form alternating (110) layers, 5.5 Å apart. With its spins parallel, the net moment is 5.00 μB per formula unit, which counts the spin outside the spheres too.", "This is the lowest state found from six collinear starts. The list's distances and energies, per Mn, are from rougher runs with fewer k-points, on the structure relaxed from parallel spins. With the full k-points, and relaxed only where that promised a gain, this state lies 6.4 meV per Mn below parallel spins. Relaxing this order promised next to no gain, so its structure is the one to which the parallel start relaxed.", "Without a U, the gap in r²SCAN of a compound with moments on an open d shell can be several times too narrow."]}}